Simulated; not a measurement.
{"formula": "KPuSnS3", "space_group": "P2_1/m", "property": "relaxed structure and formation energy", "method": {"name": "r²SCAN+rVV10", "program": "dft", "known_error": "On compounds of Pa to Cm in our tests, with or without rVV10, it missed over 50 measured formation enthalpies by 0.07 to 0.08 eV per atom and 147 volumes by 2.2% on average."}, "notes": ["A learned potential took the relaxation's first steps, and DFT finished it. No distortion of lower symmetry was looked for, except any that an order of spins or orbitals brings, so the crystal may be unstable against one.", "The values with spin–orbit coupling rest on a further run, with no atom moved and the spins started along c. All the others leave it out. With Pa to Cm we haven't tested the coupling's effect on the formation energy against measurement, and it can differ much between functionals and between programs.", "The hull is built from a list of measured and predicted phases of these elements, in the same method. Most of those were relaxed by a learned potential and then loosely by DFT, which in a few left the potential's cell as it was.", "In our tests the cohesive energies of Th to Cm missed by up to 1 eV per atom.", "The density takes Pu's mass number as 244.", "A label such as S1 counts that element's sites, in the structure's order.", "Our list of phases has no other structure of this formula, so none was compared.", "A partly filled 5f shell has several states in r²SCAN, and a calculation can end in one that is up to 0.1 eV per atom above the lowest, with another gap and another ranking of the magnetic orders.", "The moments on plutonium are the spins alone, without the orbital moment, which opposes the spin and is usually as large or larger. The real moments on plutonium, and their order, may be quite different, or they may vanish. With five 5f electrons plutonium's real moment is about 1 μB at most, and with six it is zero, so a larger spin here doesn't mean a larger real moment.", "Plutonium has no stable isotope, so this crystal is radioactive.", "With spin–orbit coupling a gap in r²SCAN+rVV10 is usually too narrow, so it needn't be nearer the real one than the gap without.", "r²SCAN+rVV10 can choose the wrong magnetic order, or give one to a crystal that really has none."], "caution": "Some of these results are doubtful; see the notes after them.", "values": {"formation_energy_eV_per_atom": -1.426, "energy_above_hull_meV_per_atom": 63, "cohesive_energy_eV_per_atom": 4.31, "band_gap_eV": 0.66, "gap_is_direct": false, "least_direct_gap_eV": 0.7, "density_g_per_cm3": 4.66, "volume_Å3_per_atom": 29.6, "magnetic_order": "ferromagnetic", "kind_of_order_is_decided_in_this_method": false, "net_moment_μB_per_formula_unit": 5.0, "formation_energy_with_spin_orbit_eV_per_atom": -1.41, "band_gap_with_spin_orbit_eV": 0.46, "dimensions_of_bonding": 2, "is_polar": false, "nearest_neighbours_Å": {"Sn–S": 2.55, "Pu–S": 2.76, "K–S": 3.19}, "neighbours": {"K": "5 S (2 at 3.19, 2 at 3.20 and 1 at 3.26 Å)", "Pu": "6 S at 2.76 to 2.83 Å [PuS₆ octahedron, angles 84 to 100°]", "Sn": "3 S (1 at 2.55 and 2 at 2.61 Å) [SnS₃ trigonal pyramid]", "S1": "1 Sn at 2.55 Å, 2 Pu at 2.83 Å and 2 K at 3.19 Å", "S2": "2 Sn at 2.61 Å, 1 Pu at 2.81 Å and 1 K at 3.26 Å", "S3": "3 Pu (1 at 2.76 and 2 at 2.79 Å) and 2 K at 3.20 Å"}, "shortest_distances_of_other_pairs_Å": {"Sn–Sn": 3.41, "K–Sn": 3.79, "Pu–Sn": 3.83, "K–Pu": 3.85}, "lowest_mixture_of_other_formulas": [{"formula": "KPuS2", "space_group": "R-3m", "share_of_atoms": 0.667, "formation_energy_eV_per_atom": -1.972, "structure_is_by_analogy": true}, {"formula": "SnS", "space_group": "Pnma", "share_of_atoms": 0.333, "formation_energy_eV_per_atom": -0.522, "structure_is_from": "the Materials Project"}], "energy_above_that_mixture_meV_per_atom": 63}, "structure": {"cell": {"a": 7.913, "b": 4.08, "c": 11.467, "beta": 106.42}, "sites": [["K", "2e", 0.1953, 0.25, 0.2336], ["Pu", "2e", 0.6331, 0.25, 0.1495], ["Sn", "2e", 0.176, 0.25, 0.5601], ["S", "2e", 0.1144, 0.25, 0.7667], ["S", "2e", 0.609, 0.25, 0.3893], ["S", "2e", 0.6175, 0.25, 0.9061]], "relaxed_in": "r²SCAN+rVV10", "before_relaxation": {"source": "a calculated one from the Alexandria database", "space_group": "P2_1/m", "cell": {"a": 8.04, "b": 4.069, "c": 11.826, "beta": 106.9}, "sites": [["K", "2e", 0.194, 0.25, 0.222], ["Pu", "2e", 0.634, 0.25, 0.145], ["Sn", "2e", 0.1784, 0.25, 0.5728], ["S", "2e", 0.1165, 0.25, 0.7757], ["S", "2e", 0.6049, 0.25, 0.3754], ["S", "2e", 0.6074, 0.25, 0.9101]]}}, "notes_on_the_results": {"notes": ["Through its 6 S, Pu shares edges with 4 Pu and 2 Sn. Through its 3 S, Sn shares edges with 2 Pu, and corners with 2 Sn (Sn–S–Sn 103°). That count leaves out K.", "The strongest bonds, judged by their lengths, form layers, and the shortest contact between those is Sn–Sn at 3.41 Å.", "The formation energy is relative to bcc K, distorted δ-Pu (not its usual form, antiferromagnetic in r²SCAN+rVV10, unlike the real metal), grey Sn and orthorhombic S₈.", "The magnetic order is undecided, since the lowest states are too close to rank with confidence.", "The band gap is indirect, from Γ to the zone-boundary point k = (0.5, 0, −0.5). Both edges of the gap belong to the majority spin. The least direct gap within one spin lies at Γ. r²SCAN puts the filled 5f levels of plutonium too high and the empty ones too low, so the real gap may be much wider than r²SCAN's. Here k is in the reciprocal axes of the conventional cell.", "Spin–orbit coupling changes the gap by at most a third, and on average narrows the direct gaps by under a third of the least one, so the bands are taken not to be inverted by it."]}, "run_times": {"relaxation_and_ground_state": ["The learned potential PET-OMat, first guess at the structure, which DFT may not use (12 atoms): 6 s on 4 vCPUs (AMD EPYC).", "r²SCAN+rVV10 single point, 5 runs (12 atoms, spin-polarised): from 75 s to 3.0 min (both of those: 36 k-points, light settings) on 4 vCPUs (Intel Xeon), summing to 9.2 min.", "r²SCAN+rVV10 single point, 15 runs (spin-polarised): from 21 s (12 atoms, 48 k-points, light settings) to 9.8 min (48 atoms, 12 k-points, light settings) on 16 vCPUs (Intel Xeon), summing to 33 min.", "r²SCAN+rVV10 relaxation, 2 runs (spin-polarised): 5.8 min (48 atoms, 21 k-points, 4 steps) and 6.7 min (12 atoms, 48 k-points, 18 steps) on 16 vCPUs (Intel Xeon).", "r²SCAN+rVV10 single point with band energies, 3 runs (12 atoms, spin-polarised): from 37 s (36 k-points, bands at 17 k-points) to 2.0 min (160 k-points, bands at 27 k-points) on 16 vCPUs (Intel Xeon), summing to 4.4 min.", "r²SCAN+rVV10+SOC single point with band energies, 2 runs (12 atoms, 36 k-points): 5.9 min (bands at 17 k-points) and 22 min (with a search for the band edges over many further k-points) on 16 vCPUs (Intel Xeon).", "Together these used 21 vCPU-hours."]}}